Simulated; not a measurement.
{"material": "amorphous SiO₂/largely crystalline HfO₂ with an oxide layer of 75% Sc and 25% Ag", "family": "dipole layers between amorphous silica and largely crystalline hafnia", "design": {"dopant": "Sc", "codopant": "Ag", "share": 25}, "added_cations_1e14_per_cm2": {"Ag": 1.81, "Sc": 5.44}, "method": "Learned potentials made this structure. NEP89 quenched the two films, and PET-MAD relaxed them, and then, with every mass set to 25 u, melted the middle of the stack at 5000 K, held it at 3200 K for 4.5 ps, cooled it to 1400 K in 9 ps and then to 100 K, and relaxed it. r²SCAN at 500 eV (PAW, Γ point, dipole correction) then relaxed it for up to 12 steps, towards 0.12 eV/Å. Atoms tagged 0 stayed where the potentials put them, and those tagged 2 moved as one body. The undoped stacks' and crystalline oxides' values were calculated beforehand in the DFT code, with the same PAW files. A threshold shift is the vacuum step of a blank, which is the same stack with a layer of HfO₂, less this stack's.", "check_against_measurements": "This method missed its check: for six elements, differences between mean shifts were 0.32 V off, where 0.25 was allowed and predicting no change gives 0.44. That supports a large change's direction, and not its size. The other quantities are unchecked. No measured shift was compared for Ag. Measured with Sc alone, in other stacks: −0.05 V for a whole film of its oxide, with fixed charge taken out (Adachi et al., ECS Transactions 11(4), 157, 2007).", "limits": "There is no silicon channel, gate metal or fixed charge, and the layer was put at the interface by hand. The potentials have no explicit long-range electrostatics. PET-MAD's energies favour large dipoles more than r²SCAN's do, so it probably exaggerates differences between layers. The slab's free faces can set its gap. The melt's height is fixed by an assumed volume for each oxide, which the added thickness mostly repeats.", "note": "This is one small glass. Its step scatters from glass to glass by 0.6 to 1.2 V, depending on the layer, so only the mean of many is a prediction. A state's shares are as the DFT code divides it among the atoms, and another division would give other shares.", "zero_of_the_shifts": "The blank only adds HfO₂ to HfO₂, which should shift nothing, yet its vacuum step lies 0.26 ± 0.05 V from that of the stack with no layer, for an unknown cause. So the zero of these shifts is unsure by about that much, and those from the blank were mostly more negative than the measured ones.", "threshold_shift_of_all_cells_V": {"mean": -0.388, "standard_error": 0.074, "cells": 125, "mean_from_the_stack_with_no_layer": -0.122}, "r2SCAN": {"vacuum_step_hafnia_less_silica_eV": -0.804, "slab_gap_eV": 3.384, "highest_filled_state_shares": {"Si": 0.02, "O": 0.43, "Hf": 0.01, "Sc": 0.01, "Ag": 0.53}, "lowest_empty_state_shares": {"Si": 0.08, "O": 0.5, "Hf": 0.0, "Sc": 0.01, "Ag": 0.39}, "threshold_shift_V": -0.889, "largest_force_left_eV_per_angstrom": 0.656, "dopants": {"Ag": {"effective_coordination_number": 5.47, "oxygen_bond_angstrom": 2.55, "share_of_its_oxygens_on_Si": 0.85, "share_of_its_oxygens_on_Hf": 0.23}, "Sc": {"effective_coordination_number": 4.87, "oxygen_bond_angstrom": 2.077, "share_of_its_oxygens_on_Si": 0.6, "share_of_its_oxygens_on_Hf": 0.56}}, "Si_O_Si_bridges": 40, "oxygens_on_one_Si": 16, "O_O_bonds": 0}, "structure_from_the_learned_potentials": {"cell_angstrom": [10.5, 10.5, 29.0], "elements": "Si O O O O O Si O O O O O Si Si O Si O O O Si O O O Si O Si Si Si O O Si Si O Si Si Si O O O Si Si O Si O O Si O O O O O Si O Si O O O O Si O Si O Si O O O O O O O O O O O O O O O Hf Hf O O O O O Hf Hf Hf Hf O O O O O O O Hf O Hf Hf O Hf O Hf Hf O O O O O Hf O O O O O O Hf O O O Hf O O Hf Hf O Hf O O Hf O Hf Hf O Hf O O O O O O Hf Hf O O Sc Sc Ag O O O O Sc Sc O Sc Sc O O Ag O", "tags": "110111110011111110000100100001110110001000001000001010101010001011100111111222121221212111212211212222212221112112122112121111122212212211122211111111111111111111", "positions_angstrom": [[8.775, 2.489, 14.602], [0.588, 5.597, 12.95], [5.498, 1.942, 8.063], [5.498, 8.446, 12.254], [7.62, 1.978, 13.486], [3.665, 7.599, 10.415], [2.472, 6.754, 9.742], [4.095, 0.296, 17.73], [8.62, 5.064, 6.964], [3.021, 6.167, 8.27], [2.821, 0.77, 12.286], [7.243, 3.526, 11.355], [4.926, 8.604, 10.784], [6.493, 2.677, 12.562], [3.409, 5.346, 12.847], [9.617, 9.558, 13.641], [5.876, 5.654, 11.59], [2.45, 4.68, 6.061], [6.457, 4.384, 8.293], [3.416, 8.642, 6.525], [3.221, 0.674, 7.704], [7.944, 5.67, 9.709], [1.993, 8.897, 7.321], [6.089, 3.212, 7.241], [7.86, 2.184, 15.937], [8.752, 9.887, 7.586], [2.376, 6.126, 6.755], [6.188, 8.374, 8.076], [5.011, 3.895, 6.238], [3.812, 2.013, 10.177], [1.912, 4.9, 12.239], [4.115, 0.937, 11.414], [9.232, 0.253, 6.286], [7.445, 5.147, 11.182], [9.556, 5.43, 13.523], [0.744, 7.982, 7.847], [3.233, 3.182, 8.056], [9.786, 8.64, 7.758], [1.127, 7.595, 9.385], [7.53, 5.58, 8.08], [8.826, 3.444, 6.865], [0.48, 1.343, 7.904], [0.002, 1.269, 6.344], [3.533, 9.895, 5.494], [2.077, 5.5, 10.691], [3.462, 3.5, 6.457], [7.404, 2.807, 6.394], [4.726, 8.61, 7.458], [8.807, 0.345, 8.905], [3.287, 2.171, 5.55], [9.428, 6.395, 14.819], [3.953, 1.818, 8.605], [10.27, 1.905, 14.756], [2.821, 0.724, 6.097], [1.723, 3.35, 12.325], [9.991, 2.781, 5.937], [5.502, 1.511, 12.059], [9.069, 2.975, 8.407], [5.025, 5.308, 13.025], [6.768, 6.92, 7.658], [9.789, 1.638, 8.964], [0.836, 6.633, 6.917], [3.774, 0.212, 16.041], [7.237, 9.408, 7.412], [4.443, 10.124, 10.518], [10.452, 1.849, 10.388], [9.056, 4.006, 14.087], [3.229, 7.18, 5.844], [1.272, 0.677, 5.583], [8.43, 5.754, 12.335], [0.32, 9.008, 14.737], [6.102, 8.361, 9.674], [1.128, 5.478, 19.451], [9.084, 5.463, 19.912], [9.051, 1.951, 19.864], [10.165, 5.425, 23.456], [2.108, 5.43, 23.496], [7.676, 3.682, 21.688], [2.542, 1.95, 18.108], [0.96, 0.175, 23.076], [2.582, 1.347, 15.995], [10.202, 3.674, 21.499], [2.109, 8.924, 23.496], [6.608, 7.039, 17.761], [4.91, 5.436, 23.437], [10.496, 0.204, 19.336], [3.54, 8.929, 21.961], [0.035, 3.678, 19.366], [2.698, 5.333, 17.89], [6.343, 8.916, 19.508], [4.911, 1.936, 23.439], [3.835, 8.992, 19.823], [10.202, 7.176, 21.5], [4.951, 7.181, 21.479], [3.909, 3.57, 17.839], [6.622, 3.788, 17.846], [8.793, 5.432, 21.984], [8.632, 8.436, 13.077], [8.793, 1.932, 21.983], [0.96, 7.177, 23.078], [7.678, 7.184, 21.688], [6.201, 0.184, 23.071], [4.91, 8.934, 23.435], [10.365, 7.581, 16.092], [0.962, 3.676, 23.078], [2.422, 0.176, 21.678], [4.95, 3.68, 21.483], [9.506, 9.151, 16.945], [3.406, 5.666, 16.024], [3.826, 5.406, 19.71], [6.203, 3.683, 23.071], [9.14, 3.828, 17.936], [6.367, 1.87, 19.453], [7.35, 5.434, 23.5], [3.827, 1.875, 19.802], [2.425, 3.68, 21.681], [10.165, 8.933, 23.455], [7.82, 8.717, 18.04], [6.352, 5.431, 19.765], [2.112, 1.926, 23.495], [9.002, 8.953, 19.69], [6.203, 7.184, 23.068], [1.445, 0.084, 17.822], [1.307, 7.176, 17.458], [5.219, 7.159, 19.417], [7.787, 5.365, 18.34], [1.13, 1.908, 19.619], [3.542, 1.929, 21.964], [7.353, 1.936, 23.506], [7.674, 0.186, 21.689], [5.221, 3.645, 19.365], [7.35, 8.935, 23.501], [3.541, 5.431, 21.963], [5.29, 0.165, 19.389], [2.422, 7.179, 21.676], [8.792, 8.935, 21.982], [1.062, 8.835, 19.572], [3.927, 7.26, 17.889], [3.388, 9.113, 15.984], [4.949, 0.182, 21.482], [10.17, 1.926, 23.452], [10.201, 0.173, 21.496], [0.016, 7.132, 19.388], [7.926, 2.103, 18.032], [9.643, 1.045, 17.664], [8.728, 10.386, 14.758], [0.063, 0.374, 16.007], [6.891, 0.2, 15.491], [4.434, 4.528, 9.927], [1.428, 3.646, 17.765], [6.357, 8.672, 15.367], [5.54, 3.777, 13.366], [7.002, 0.086, 17.599], [6.823, 7.894, 13.579], [2.589, 8.889, 18.187], [10.362, 10.475, 12.596], [0.952, 1.508, 12.064], [4.569, 7.328, 15.896], [5.018, 0.745, 15.202], [9.167, 6.879, 17.778], [3.767, 3.425, 15.265], [5.509, 6.334, 14.171]]}, "structure_after_r2SCAN": {"cell_angstrom": [10.5, 10.5, 29.0], "elements": "Si O O O O O Si O O O O O Si Si O Si O O O Si O O O Si O Si Si Si O O Si Si O Si Si Si O O O Si Si O Si O O Si O O O O O Si O Si O O O O Si O Si O Si O O O O O O O O O O O O O O O Hf Hf O O O O O Hf Hf Hf Hf O O O O O O O Hf O Hf Hf O Hf O Hf Hf O O O O O Hf O O O O O O Hf O O O Hf O O Hf Hf O Hf O O Hf O Hf Hf O Hf O O O O O O Hf Hf O O Sc Sc Ag O O O O Sc Sc O Sc Sc O O Ag O", "tags": "110111110011111110000100100001110110001000001000001010101010001011100111111222121221212111212211212222212221112112122112121111122212212211122211111111111111111111", "positions_angstrom": [[9.014, 2.284, 14.122], [0.686, 5.628, 12.959], [5.498, 1.942, 8.063], [5.72, 8.172, 12.264], [7.91, 1.951, 12.939], [3.747, 7.42, 10.453], [2.478, 6.745, 9.738], [4.236, -0.033, 17.143], [8.62, 5.064, 6.964], [3.021, 6.167, 8.27], [2.925, 0.944, 12.446], [7.215, 3.373, 10.909], [4.987, 8.452, 10.877], [6.612, 2.524, 12.186], [3.544, 5.271, 12.621], [9.821, 9.274, 13.028], [5.975, 5.543, 11.387], [2.45, 4.68, 6.061], [6.457, 4.384, 8.293], [3.416, 8.642, 6.525], [3.221, 0.674, 7.704], [8.062, 5.68, 9.618], [1.993, 8.897, 7.321], [6.089, 3.212, 7.241], [8.098, 1.875, 15.397], [8.752, 9.887, 7.586], [2.376, 6.126, 6.755], [6.188, 8.374, 8.076], [5.011, 3.895, 6.238], [3.797, 1.848, 10.17], [1.97, 4.9, 12.157], [4.136, 0.834, 11.45], [9.232, 0.253, 6.286], [7.489, 4.974, 10.951], [9.608, 5.284, 13.322], [0.744, 7.982, 7.847], [3.233, 3.182, 8.056], [9.786, 8.64, 7.758], [1.163, 7.623, 9.384], [7.53, 5.58, 8.08], [8.826, 3.444, 6.865], [0.48, 1.343, 7.904], [0.002, 1.269, 6.344], [3.533, 9.895, 5.494], [1.999, 5.479, 10.624], [3.462, 3.5, 6.457], [7.404, 2.807, 6.394], [4.726, 8.61, 7.458], [8.807, 0.345, 8.905], [3.287, 2.171, 5.55], [9.072, 6.372, 14.423], [3.953, 1.818, 8.605], [10.507, 1.631, 14.055], [2.821, 0.724, 6.097], [1.739, 3.36, 12.294], [9.991, 2.781, 5.937], [5.653, 1.297, 11.832], [9.069, 2.975, 8.407], [5.158, 5.111, 12.796], [6.768, 6.92, 7.658], [9.789, 1.638, 8.964], [0.836, 6.633, 6.917], [3.909, -0.148, 15.473], [7.237, 9.408, 7.412], [4.263, 9.883, 10.769], [10.426, 1.911, 10.39], [9.366, 3.858, 14.0], [3.229, 7.18, 5.844], [1.272, 0.677, 5.583], [8.493, 5.417, 12.133], [0.45, 8.654, 14.161], [6.092, 8.407, 9.669], [1.206, 5.155, 18.848], [9.193, 5.174, 19.317], [9.184, 1.632, 19.274], [10.302, 5.111, 22.86], [2.245, 5.117, 22.9], [7.813, 3.369, 21.092], [2.67, 1.615, 17.554], [1.097, -0.139, 22.48], [2.691, 0.964, 15.432], [10.34, 3.36, 20.903], [2.246, 8.61, 22.9], [6.683, 6.654, 17.195], [5.047, 5.123, 22.841], [10.592, -0.158, 18.741], [3.678, 8.615, 21.365], [0.149, 3.336, 18.777], [2.72, 4.981, 17.405], [6.473, 8.593, 18.808], [5.048, 1.622, 22.843], [3.994, 8.656, 19.22], [10.339, 6.863, 20.904], [5.088, 6.867, 20.883], [3.982, 3.298, 17.277], [6.74, 3.448, 17.271], [8.93, 5.118, 21.388], [8.791, 8.22, 12.401], [8.93, 1.618, 21.387], [1.098, 6.863, 22.482], [7.815, 6.87, 21.092], [6.338, -0.129, 22.475], [5.047, 8.62, 22.839], [10.467, 7.329, 15.563], [1.099, 3.362, 22.482], [2.559, -0.137, 21.082], [5.087, 3.366, 20.887], [9.728, 8.904, 16.421], [3.031, 5.372, 15.406], [3.934, 5.098, 19.163], [6.34, 3.37, 22.475], [9.26, 3.53, 17.362], [6.496, 1.576, 18.933], [7.487, 5.12, 22.904], [3.963, 1.548, 19.2], [2.562, 3.366, 21.085], [10.302, 8.619, 22.859], [7.839, 8.38, 17.26], [6.463, 5.096, 19.194], [2.249, 1.612, 22.899], [9.144, 8.65, 19.071], [6.34, 6.87, 22.472], [1.572, -0.263, 17.255], [1.374, 6.939, 16.976], [5.336, 6.826, 18.811], [7.888, 5.05, 17.76], [1.256, 1.569, 19.037], [3.679, 1.615, 21.368], [7.49, 1.622, 22.91], [7.811, -0.128, 21.093], [5.336, 3.33, 18.779], [7.487, 8.622, 22.905], [3.678, 5.118, 21.367], [5.452, -0.14, 18.793], [2.559, 6.866, 21.08], [8.929, 8.621, 21.386], [1.207, 8.536, 19.061], [3.998, 6.846, 17.29], [3.434, 8.775, 15.416], [5.086, -0.132, 20.886], [10.307, 1.612, 22.856], [10.338, -0.141, 20.9], [0.078, 6.88, 18.81], [8.059, 1.799, 17.512], [9.824, 0.794, 17.057], [8.958, 10.161, 14.124], [0.249, 0.051, 15.469], [7.124, 0.002, 14.95], [4.413, 4.579, 9.788], [1.505, 3.278, 17.166], [7.064, 8.447, 15.21], [5.672, 3.585, 13.03], [7.149, -0.118, 17.048], [7.246, 7.518, 13.435], [2.686, 8.56, 17.66], [10.692, 10.124, 12.021], [0.959, 1.427, 12.03], [4.256, 6.874, 15.294], [5.2, 0.253, 14.649], [9.236, 6.613, 17.186], [2.735, 3.08, 14.465], [5.668, 6.059, 13.992]]}, "run_times": ["melt and quench of 2 cells with the learned potential PET-MAD, 64 runs (162 atoms): 1,986 to 4,595 s each on 4 vCPUs (AMD EPYC, Intel Xeon).", "r²SCAN relaxation, 125 runs (162 atoms): 136 to 668 s each on 16 vCPUs (AMD EPYC, Intel Xeon).", "HSE06 single point, 4 runs (162 atoms): 524 to 683 s each on 16 vCPUs (AMD EPYC)."]}